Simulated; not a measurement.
{"series": "Layers of MoO2*, on the faces of conductors", "what_changes": "the face", "about": "These values are gathered from the members' own records, and the series may have further members that aren't given here. A pair of members is compared in the methods that have both. The methods disagree on it if two put it in opposite orders, each by more than any stated margin, and it's otherwise too close to tell if one is within that margin. Signs are counted likewise. A percentage is null where the mean size is within the margin. Agreement between methods doesn't show that they're right.", "quantities": [{"quantity": "the rise in the mean energy of a copy from a lone one to 3 a nm², with the layer's energy taken as linear between the calculated counts, in eV", "methods_and_checks": ["Plane-wave PAW DFT. rev-vdW-DF2 made the structures and vibrations, from starts that learned potentials proposed, and r²SCAN+rVV10, optB88-vdW and RPBE are single points on those structures. optB88-vdW is close kin to rev-vdW-DF2, so their agreement shows little. RPBE has no dispersion, so it binds large fragments too weakly, to the slab and to each other. A star marks what is adsorbed. Energies are electronic, with no zero-point energy unless they say so. PET-MAD ran with D3 dispersion. Each layer is the lowest that was found with every copy whole and touching the slab, and with no atom of the slab over about 1.8 Å from its site. It has to repeat with the cell, so an order that doesn't fit is missed. Copies may not come within bonding distance, of about 1.25 single bonds, except by metal, Si or B atoms, or as bare P. Nothing here tests a layer against breaking up, or against a compound of the film. Against the 7 densest layers seen in vacuum on Ru and Rh, the mean absolute error was 0.10 of a layer (17% of the mean size) in rev-vdW-DF2, 0.14 (23%) in r²SCAN+rVV10, 0.10 (17%) in optB88-vdW and 0.08 (14%) in RPBE. Ours end where one more molecule binds by under 30 kT, partly at assumed temperatures, and Cl's and Br's were 56% and 31% too dense in rev-vdW-DF2, though slow sticking may limit the measured ones. Against 2 measured falls of binding with coverage on Ru, the mean absolute error was 0.18 eV (41% of the mean size) in rev-vdW-DF2, 0.15 (34%) in r²SCAN+rVV10, 0.18 (40%) in optB88-vdW and 0.07 (16%) in RPBE. So rev-vdW-DF2 met our pass mark (20% in the layers, and 0.2 eV and 50% in the falls). No measured case was of a large ligand, or on Mo or a compound."], "members": [{"member": "Mo(111)", "rev-vdW-DF2": -0.04, "r²SCAN+rVV10": -0.03, "optB88-vdW": -0.03, "RPBE": -0.08}, {"member": "Mo(321)", "rev-vdW-DF2": -0.14, "r²SCAN+rVV10": -0.17, "optB88-vdW": -0.14, "RPBE": -0.11}], "agreement": {"margin": 0.03, "all methods but RPBE": {"on_each_member's_sign": {"agree": 1, "disagree": 0, "too_close_to_tell": 1}, "on_each_pair's_order": {"agree": 1, "disagree": 0}}, "all methods": {"on_each_member's_sign": {"agree": 1, "disagree": 0, "too_close_to_tell": 1}, "on_each_pair's_order": {"agree": 0, "disagree": 0, "too_close_to_tell": 1}}, "r²SCAN+rVV10 against rev-vdW-DF2": {"on_each_member's_sign": {"agree": 1, "disagree": 0, "too_close_to_tell": 1}, "on_each_pair's_order": {"agree": 1, "disagree": 0}, "mean_difference": -0.01, "mean_absolute_difference_as_percent_of_the_mean_size": 22.2, "mean_absolute_difference_in_changes_between_members_as_percent_of_their_mean_size": 40.0}, "optB88-vdW against rev-vdW-DF2": {"on_each_member's_sign": {"agree": 1, "disagree": 0, "too_close_to_tell": 1}, "on_each_pair's_order": {"agree": 1, "disagree": 0}, "mean_difference": 0.005, "mean_absolute_difference_as_percent_of_the_mean_size": 5.6, "mean_absolute_difference_in_changes_between_members_as_percent_of_their_mean_size": 10.0}, "RPBE against rev-vdW-DF2": {"on_each_member's_sign": {"agree": 2, "disagree": 0}, "on_each_pair's_order": {"agree": 0, "disagree": 0, "too_close_to_tell": 1}, "mean_difference": -0.005, "mean_absolute_difference_as_percent_of_the_mean_size": 38.9, "mean_absolute_difference_in_changes_between_members_as_percent_of_their_mean_size": 70.0}}}]}